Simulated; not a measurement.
{"film": "amorphous In–Ga oxide (In:Ga = 2:1)", "defect": "an oxygen vacancy", "method": "Plane-wave PAW DFT in VASP 6.6.1, with the potentials In_d, Ga_d_GW, Zn, O and H, at 450 eV, in a periodic amorphous cell of about 72 metal atoms, made self-consistent at the one k-point (¼, ¼, ¼). Each run begins with a rough one in PBEsol, which in a charged cell gives a BRMIX warning, as it starts from neutral atoms. Every run is a single point at a structure that r²SCAN relaxed in our DFT code, in a cell that a learned potential had quenched. A defect's structure is a minimum from a search about one site. It needn't be the lowest there, nor its charge the stable one. The cell has one defect for about 100 O, and a uniform background cancels any charge. Its O are matched to the perfect film's by the least movement, which also names any vacant site, and a distance from the defect is from the nearest of that site and its H. The O K edge is the absorption of X-rays by one O's 1s electron, in the dipole approximation, as the mean of three polarisations. The cell is made self-consistent, without spin, with a whole 1s electron or half of one taken from that O and from the cell, in the meta-GGA r²SCAN or LAK. With that density held, the empty levels are found at four special k-points. A line's energy is its level, plus the cost in total energy of the whole hole in the same functional, plus one constant for each method, which puts crystalline ZnO's highest peak at 537.6 eV, the median of seven published spectra, which span 1.1 eV. Lines are Gaussians, 1 eV wide at half height, and there are no vibrations or excitations of a second electron. Everything is for 528 to 548 eV. The edge is where the cross-section first reaches 0.25 Mb, the mean energy is weighted by it, and a peak is a maximum that stands out by 3% of the highest. An initial-state shift is the depth of r²SCAN's 1s level with no hole, less the mean in the perfect cell. For that, the levels of the half of the atoms that lie furthest from the defect are aligned with the perfect cell's. The O is the hydroxyl's, or at a vacancy the one within 4 Å whose level the vacancy changes most, up or down. It's compared with the O at the same site of the perfect film. A film's spectrum would be the mean over all its O. The initial-state shifts aren't corrected for the charged defect's periodic images or background. In, Ga and Zn count as bonded to O within 2.65, 2.35 and 2.5 Å, and to H within 2.45, 2.2 and 2.25, and H to O within 1.3.", "film's_making": "The film is modelled by 8 cubic, periodic and stoichiometric cells of 180 atoms, with no surface and no hydrogen of their own. A learned potential cooled each from a melt, at 10 K/ps from 1,900 to 700 K, at no pressure. r²SCAN relaxed the cells to zero pressure, though a cube keeps a shear stress of about 1 GPa, and aged them: it put a vacancy (neutral, and +2) or a proton at each O, or a hydride beside each metal atom, relaxed, undid that and relaxed again, and kept any form that was over 0.04 eV lower with no O–O or metal–metal bond. A wider search can still find lower ones. A sputtered or ALD film isn't made so, and its structure may differ.", "known_errors": "At three sites in r²SCAN with a whole hole, a 3×3×3 mesh in place of the four k-points changed the cross-section by 1% on average, and moved the edge and peaks by at most 0.1 eV, though a faint peak can come or go. No larger cell was tried, and no second code has repeated a spectrum.", "lab_check": "Six measured peaks of crystalline β-Ga₂O₃, In₂O₃ and Mg(OH)₂ were compared with our nearest ones. On the scale that we had fixed beforehand, from the highest peaks of ZnO and MgO, r²SCAN's with a whole hole were 1.0 eV off on average, or 30% of the peaks' spacing, which misses our bar of 15%. That matched different peaks of MgO, so after seeing the spectra we set the scale here on ZnO alone. On it the miss is 0.5 eV (15%) with a whole hole in either functional, which is no fresh test. Half a hole does as well on the oxides, but gives no separate first peak in the hydroxide. The heights weren't checked, and we found no measured spectrum of a film like these or of a defect.", "series": "O K edges: oxygen vacancies in amorphous In–Ga oxide (In:Ga = 2:1)", "cell": {"name": "cell 8, site 146", "atoms_with_no_defect": "In48 Ga24 O108", "side_Å": 13.11, "film's_density_g/cm³": 6.44}, "charge": "+2", "metals_about_the_vacant_site_in_the_perfect_film": "In2Ga", "atoms_within_4_Å_of_the_defect_or_described_below,_by_their_numbers_in_this_cell,_xyz_in_Å": "the vacant site: 0.00 0.00 0.00; O 104: 0.69 1.48 0.50; O 111: -1.88 0.28 0.41; In 30: -1.04 1.20 -1.27; In 47: -0.34 0.36 2.01; O 171: 0.99 -1.28 1.48; Ga 57: 0.24 -2.41 0.24; O 160: -1.47 -2.34 -0.43; O 120: 0.39 0.67 -2.78; In 32: 2.69 0.77 0.74; O 153: 1.50 -2.47 -1.08; O 118: -1.51 2.81 0.13; O 173: 2.88 0.66 -1.32; O 159: -1.69 -1.27 2.67; Ga 69: 0.16 3.33 0.87; In 9: -3.04 -1.40 0.96; In 11: 2.47 -1.11 -2.32; O 148: -2.89 0.25 -2.25; O 72: -1.90 1.43 2.96; In 37: -3.18 1.95 1.18; O 81: 3.73 -1.05 0.92", "about_this_form": ["The film doesn't go back once this defect is undone, so its changes include a lasting rearrangement."], "O": "atom 171", "is": "the most changed O within 4 Å", "neighbours_(and_how_many_O_each_metal_has)": "Ga at 1.84 Å (4 O), In at 2.18 Å (6 O), In at 2.20 Å (5 O)", "from_the_defect_Å": 2.19, "in_the_perfect_film": "Ga at 1.86 Å (4 O), In at 2.11 Å (5 O), In at 2.29 Å (6 O), In at 2.39 Å (7 O)", "moved_from_there_Å": 0.54, "initial-state_shift_in_r²SCAN_eV": 0.27, "of_which_the_change_from_the_perfect_film_eV": 0.39, "absorption_in_the_perfect_film": {"cross-section_in_Mb_at_every_0.5_eV_from_528_eV": {"r²SCAN, whole hole": "0.00 0.00 0.00 0.00 0.00 0.01 0.04 0.13 0.33 0.64 0.96 1.11 1.05 0.83 0.60 0.50 0.56 0.60 0.56 0.57 0.55 0.55 0.62 0.71 0.74 0.65 0.53 0.48 0.45 0.42 0.38 0.36 0.40 0.43 0.44 0.45 0.48 0.48 0.46 0.43 0.39", "r²SCAN, half a hole": "0.00 0.00 0.00 0.00 0.01 0.04 0.08 0.19 0.37 0.63 0.90 1.03 1.03 0.94 0.79 0.73 0.74 0.66 0.64 0.62 0.60 0.62 0.72 0.87 0.91 0.80 0.68 0.63 0.57 0.49 0.42 0.43 0.46 0.48 0.51 0.55 0.55 0.54 0.53 0.49 0.43", "LAK, whole hole": "0.00 0.00 0.00 0.00 0.00 0.02 0.05 0.15 0.35 0.66 0.93 1.07 1.02 0.79 0.57 0.47 0.53 0.57 0.54 0.55 0.53 0.53 0.59 0.67 0.71 0.64 0.52 0.47 0.44 0.42 0.38 0.35 0.39 0.43 0.44 0.45 0.47 0.47 0.45 0.42 0.38"}, "peaks_in_eV_(and_Mb)": {"r²SCAN, whole hole": "533.6 (1.11), 536.4 (0.61), 539.8 (0.75), 546.2 (0.48)", "r²SCAN, half a hole": "533.7 (1.04), 539.8 (0.92), 545.8 (0.56)", "LAK, whole hole": "533.6 (1.08), 536.4 (0.58), 539.9 (0.71), 546.2 (0.47)"}, "edge_eV": {"r²SCAN, whole hole": 531.84, "r²SCAN, half a hole": 531.71, "LAK, whole hole": 531.78}, "mean_energy_eV": {"r²SCAN, whole hole": 538.87, "r²SCAN, half a hole": 539.01, "LAK, whole hole": 538.86}}, "absorption_with_the_defect": {"cross-section_in_Mb_at_every_0.5_eV_from_528_eV": {"r²SCAN, whole hole": "0.00 0.00 0.00 0.00 0.00 0.01 0.04 0.12 0.29 0.60 0.97 1.16 1.10 0.88 0.71 0.70 0.71 0.75 0.76 0.71 0.60 0.53 0.55 0.55 0.54 0.54 0.50 0.42 0.36 0.34 0.34 0.32 0.31 0.31 0.32 0.34 0.35 0.37 0.39 0.41 0.43", "r²SCAN, half a hole": "0.00 0.00 0.00 0.00 0.01 0.03 0.07 0.16 0.31 0.56 0.84 1.04 1.06 0.96 0.90 0.87 0.88 0.95 0.98 0.89 0.75 0.72 0.72 0.68 0.69 0.69 0.60 0.49 0.45 0.44 0.41 0.39 0.38 0.37 0.38 0.38 0.40 0.41 0.42 0.44 0.48", "LAK, whole hole": "0.00 0.00 0.00 0.00 0.00 0.01 0.05 0.13 0.31 0.62 0.95 1.11 1.05 0.85 0.69 0.70 0.70 0.73 0.74 0.69 0.59 0.50 0.52 0.53 0.52 0.52 0.48 0.41 0.35 0.33 0.33 0.32 0.31 0.31 0.31 0.33 0.34 0.36 0.38 0.41 0.44"}, "peaks_in_eV_(and_Mb)": {"r²SCAN, whole hole": "533.6 (1.17), 536.8 (0.76)", "r²SCAN, half a hole": "533.8 (1.08), 536.9 (0.98)", "LAK, whole hole": "533.6 (1.11), 536.8 (0.74)"}, "edge_eV": {"r²SCAN, whole hole": 531.91, "r²SCAN, half a hole": 531.83, "LAK, whole hole": 531.86}, "mean_energy_eV": {"r²SCAN, whole hole": 538.36, "r²SCAN, half a hole": 538.55, "LAK, whole hole": 538.35}}, "change_from_the_perfect_film_eV": {"edge": {"r²SCAN, whole hole": 0.07, "r²SCAN, half a hole": 0.12, "LAK, whole hole": 0.08}, "mean energy": {"r²SCAN, whole hole": -0.51, "r²SCAN, half a hole": -0.46, "LAK, whole hole": -0.52}}, "run_times": ["r²SCAN ground state, with core levels and field gradients, in VASP, 2 runs (179 to 180 atoms): 670 to 1,328 s each on 16 vCPUs (Intel Xeon).", "r²SCAN single point with a core hole, and its absorption at that density, in VASP, 2 runs (179 to 180 atoms): 1,754 to 3,254 s each on 16 vCPUs (AMD EPYC, Intel Xeon).", "r²SCAN single point with half a core hole, and its absorption at that density, in VASP, 2 runs (179 to 180 atoms): 2,451 to 3,497 s each on 16 vCPUs (AMD EPYC, Intel Xeon).", "LAK single point with a core hole, and its absorption at that density, in VASP, 2 runs (179 to 180 atoms): 3,232 to 3,403 s each on 16 vCPUs (AMD EPYC).", "LAK ground state, with core levels and field gradients, in VASP, 2 runs (179 to 180 atoms): 780 to 1,141 s each on 16 vCPUs (AMD EPYC, Intel Xeon)."]}